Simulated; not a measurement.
{"formula": "Ho5Co4Si14", "space_group": "P2_1/c", "property": "plasma frequency and Fermi velocity", "method": {"name": "r²SCAN", "program": "Our DFT code and BoltzTraP2 26.3.1", "known_error": "In our tests on 28 metals, its plasma frequencies missed the measured ones by 13% in the median and were mostly too high, most of all in the magnets Fe and FeSn, at 1.7 and 2.6 times the measured."}, "notes": ["BoltzTraP2 interpolated the bands from 4532 irreducible k-points. The sums over the Fermi surface are at 300 K, without spin–orbit coupling. The plasma frequency is Drude's, unscreened. All electrons are taken to have one mean free path λ, which isn't calculated. Correlations that make electrons heavier are left out.", "These are the figures of the magnetic order that is given, and can change much with that order.", "The remaining notes are on the crystal's structure and ground state.", "Ho is calculated as trivalent, with its 4f electrons held in the core, so their moment and levels are left out. Its PAW file is pslibrary's, regenerated with an added f projector that was set by agreement with VASP.", "r²SCAN can give a metal moments that are too large, or that the real one lacks, and can choose the wrong order."], "caution": "The crystal's structure or ground state is in some doubt; see the notes after the results.", "structure": {"cell": {"a": 12.371, "b": 7.775, "c": 7.703, "beta": 98.71}, "sites": [["Ho", "2a", 0, 0, 0], ["Ho", "4e", 0.3631, 0.2475, 0.3419], ["Ho", "4e", 0.3634, 0.749, 0.3389], ["Co", "4e", 0.0003, 0.6277, 0.8713], ["Co", "4e", 0.2478, 0.5001, 0.5599], ["Si", "4e", 0, 0.1636, 0.3367], ["Si", "4e", 0.1759, 0.7258, 0.0371], ["Si", "4e", 0.1761, 0.0059, 0.7681], ["Si", "4e", 0.1758, 0.2259, 0.5494], ["Si", "4e", 0.1764, 0.5061, 0.8175], ["Si", "4e", 0.4385, 0.0003, 0.1076], ["Si", "4e", 0.4449, 0.0004, 0.6144]], "relaxed_in": "r²SCAN", "starting_structure": "a measured one from the Crystallography Open Database"}, "values": {"plasma_frequency_eV": 1.9, "rms_fermi_velocity_1e5_m_per_s": 2.74, "resistivity_times_mean_free_path_1e-16_ohm_m2": 41.6, "lowest_plasma_frequency_eV": 0.94, "highest_plasma_frequency_eV": 2.25, "resistivity_times_mean_free_path_along_best_axis_1e-16_ohm_m2": 28.3, "resistivity_times_mean_free_path_along_worst_axis_1e-16_ohm_m2": 126, "spin_polarisation_of_current_percent": 19}, "ground_state": {"method": "r²SCAN", "program": "our DFT code", "energy_above_hull_meV_per_atom": 0, "magnetic_order_without_4f_moments": "ferromagnetic", "kind_of_order_is_decided_in_this_method": false}, "notes_on_the_results": {"notes": ["The plasma frequency is 2.25 eV along b, 2.22 at 2° from c and 0.94 at 2° from the normal to the bc plane, with a root mean square of 1.90.", "The resistivity times λ is 28.3 × 10⁻¹⁶ Ω m² along b, 34.6 at 3° from c and 126 at 3° from the normal to the bc plane, with a harmonic mean of 41.6.", "The mean plasma frequency is 1.47 eV for the majority spin and 1.21 eV for the minority spin, which add in squares. In these sums the two spins have 0.17 and 0.12 states per eV and atom, with root-mean-square velocities of 2.78 and 2.69 × 10⁵ m/s. With one relaxation time, the current's spin polarisation is 19%, in favour of the majority spin.", "The remaining notes are on the crystal's structure and ground state.", "The magnetic order is undecided, since the lowest states are too close to rank with confidence."]}, "run_times": {"this_property": ["Our DFT code, r²SCAN single point with band energies, 40 runs (46 atoms, 140 k-points, spin-polarised): from 1.8 min (bands at 38 k-points) to 7.0 min (bands at 266 k-points) on 16 vCPUs, summing to 3.2 h.", "BoltzTraP2, band interpolation and Boltzmann transport, 5 runs (46 atoms): from 3 s (20 bands, 38 irreducible k-points) to 14 s (22 bands, 1,632 irreducible k-points) on 4 vCPUs (Intel Xeon), summing to 28 s.", "BoltzTraP2, band interpolation and Boltzmann transport (46 atoms, 22 bands, 4,532 irreducible k-points): 59 s on 32 vCPUs (Intel Xeon).", "Together these used 51 vCPU-hours."]}}